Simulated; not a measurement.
{"formula": "C17H14ClN3O4", "space_group": "C2/c", "property": "band gap", "method": {"name": "HSE06, without phonons or spin–orbit coupling, but for the values that name the coupling", "program": "dft", "known_error": ""}, "notes": ["Coordinates of k are in the reciprocal axes of the conventional cell."], "structure": {"cell": {"a": 10.269, "b": 22.914, "c": 6.469, "beta": 99.25}, "sites": [["C", "4e", 0, 0.2439, 0.25], ["C", "8f", 0.0669, 0.1486, 0.7702], ["C", "8f", 0.0712, 0.0407, 0.7722], ["C", "8f", 0.1157, 0.1532, 0.2774], ["C", "8f", 0.1184, 0.2133, 0.2781], ["C", "8f", 0.1385, 0.095, 0.7923], ["C", "8f", 0.1589, 0.4585, 0.1393], ["C", "8f", 0.223, 0.4058, 0.1631], ["C", "8f", 0.2341, 0.49, 0.6638], ["H", "4e", 0, 0.0795, 0.25], ["H", "4e", 0, 0.2911, 0.25], ["H", "8f", 0.0524, 0.4605, 0.1009], ["H", "8f", 0.121, 0.1894, 0.7888], ["H", "8f", 0.2038, 0.1267, 0.2971], ["H", "8f", 0.2128, 0.2352, 0.2957], ["H", "8f", 0.1688, 0.3651, 0.1445], ["H", "8f", 0.1837, 0.4482, 0.6469], ["O", "8f", 0.0574, 0.3643, 0.6042], ["O", "8f", 0.1021, 0.2915, 0.8658], ["N", "4e", 0, 0.1249, 0.25], ["N", "8f", 0.1355, 0.011, 0.2932], ["Cl", "4e", 0, 0.6721, 0.25]], "relaxed_in": "r²SCAN+rVV10", "starting_structure": "a measured one from the Crystallography Open Database"}, "values": {"band_gap_eV": 3.75, "gap_type": "direct", "valence_top_at": "zone-boundary point k = (0.5, 0.5, 0)", "conduction_bottom_at": "zone-boundary point k = (0.5, 0.5, 0)", "least_direct_gap_eV": 3.75, "band_gap_with_spin_orbit_eV": 3.75}, "ground_state": {"method": "r²SCAN+rVV10", "program": "dft", "energy_above_hull_meV_per_atom": 438, "band_gap_eV": 3.06, "magnetic_order": "none"}, "notes_on_the_results": {"notes": ["The valence bands are as high at Γ, to within 0.01 eV.", "Spin–orbit coupling doesn't change the gap in r²SCAN on this structure, and so is taken not to change HSE06's.", "The remaining notes are on the crystal's structure and ground state.", "Its volume ends 8% smaller than in the measured structure from which it began. The calculation leaves out thermal and zero-point expansion."]}, "run_times": {"this_property": ["HSE06 single point with band energies (78 atoms, 9 k-points, bands at 5 k-points): 20 s on 32 vCPUs (AMD EPYC).", "r²SCAN single point, 2 runs (78 atoms): 9 s (15 k-points) and 29 s (60 k-points) on 16 vCPUs.", "r²SCAN single point with band energies, 3 runs (78 atoms, 15 k-points): from 19 s (bands at 31 k-points) to 33 s (bands at 63 k-points) on 16 vCPUs, summing to 77 s.", "r²SCAN+SOC single point with band energies (78 atoms, 15 k-points, with a search for the band edges over many further k-points): 51 s on 16 vCPUs (Intel Xeon).", "Together these used 55 vCPU-minutes.", "Of these, the runs added for a study of the band edges with spin–orbit coupling (methods run: r²SCAN, r²SCAN+SOC) used 44 vCPU-minutes.", "A calculation may also rest on runs that weren't added for it."]}}